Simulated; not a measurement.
{"formula": "RbSrLaBr6", "space_group": "P-31c", "property": "relaxed structure and formation energy", "method": {"name": "r²SCAN+rVV10", "program": "dft"}, "notes": ["A learned potential took the relaxation's first steps, and DFT finished it. No distortion of lower symmetry was looked for, except any that an order of spins or orbitals brings, so the crystal may be unstable against one.", "The hull is built from a list of measured and predicted phases of these elements, in the same method. Most of those were relaxed by a learned potential and then loosely by DFT, which in a few left the potential's cell as it was.", "Our list of phases has no other structure of this formula, so none was compared.", "The gap of a halide in r²SCAN+rVV10 is typically 25 to 35% too narrow, by our tests."], "values": {"formation_energy_eV_per_atom": -2.219, "energy_above_hull_meV_per_atom": 79, "cohesive_energy_eV_per_atom": 3.98, "band_gap_eV": 4.53, "gap_is_direct": true, "least_direct_gap_eV": 4.53, "density_g_per_cm3": 3.6, "volume_Å3_per_atom": 40.56, "magnetic_order": "none", "dimensions_of_bonding": 3, "is_polar": false, "nearest_neighbours_Å": {"La–Br": 2.95, "Sr–Br": 3.04, "Rb–Br": 3.39}, "neighbours": {"Rb": "6 Br at 3.39 Å [RbBr₆ octahedron, angles 85 to 95°]", "Sr": "6 Br at 3.04 Å [SrBr₆ octahedron, angles 80 to 96°]", "La": "6 Br at 2.95 Å [LaBr₆ octahedron, angles 83 to 96°]", "Br": "1 La at 2.95 Å, 1 Sr at 3.04 Å and 1 Rb at 3.39 Å"}, "lowest_mixture_of_other_formulas": [{"formula": "RbSr2Br5", "space_group": "P2_1/c", "share_of_atoms": 0.444, "formation_energy_eV_per_atom": -2.347, "structure_is_from": "the Materials Project"}, {"formula": "LaBr3", "space_group": "P6_3/m", "share_of_atoms": 0.333, "formation_energy_eV_per_atom": -2.301, "structure_is_from": "the Materials Project"}, {"formula": "Rb2LaBr5", "space_group": "Pnma", "share_of_atoms": 0.222, "formation_energy_eV_per_atom": -2.195, "structure_is_from": "the Materials Project"}], "energy_above_that_mixture_meV_per_atom": 79}, "structure": {"cell": {"a": 7.827, "c": 13.761}, "sites": [["Rb", "2b", 0, 0, 0], ["Sr", "2c", "1/3", "2/3", 0.25], ["La", "2d", "2/3", "1/3", 0.25], ["Br", "12i", 0.0088, 0.3749, 0.6282]], "relaxed_in": "r²SCAN+rVV10", "before_relaxation": {"source": "a calculated one from the Alexandria database", "space_group": "P-31c", "cell": {"a": 7.919, "c": 14.599}, "sites": [["Rb", "2b", 0, 0, 0], ["Sr", "2c", "1/3", "2/3", 0.25], ["La", "2d", "2/3", "1/3", 0.25], ["Br", "12i", 0.0108, 0.3753, 0.6351]]}}, "notes_on_the_results": {"notes": ["Through its 6 Br, Sr shares edges with 3 La. Through its 6 Br, La shares edges with 3 Sr. That count leaves out Rb.", "The formation energy is relative to bcc Rb, fcc Sr (ferromagnetic in r²SCAN+rVV10, unlike the real metal; the moments lower that metal by about 8 meV per Sr atom), double hcp La and solid Br₂.", "No moments survive from a start with parallel spins.", "The band gap is direct, at Γ. The conduction bands are as low at M, to within 0.01 eV."], "on_the_method": {"known_error": "On compounds with a large volume per atom in our tests, it missed measured formation enthalpies by 0.06 eV per atom and volumes by 1.7% on average. Its competing phases and elements may have used any of our builds. Put on one zero, their energies agreed within 0.13 meV per atom in nine of ten, but about one magnetic run in fifty ended in another state."}}, "run_times": {"relaxation_and_ground_state": ["The learned potential PET-MAD, first guess at the structure, which DFT may not use (18 atoms): 16 s on 4 vCPUs (Intel Xeon).", "r²SCAN+rVV10 single point (18 atoms, 18 k-points, spin-polarised): 28 s on 4 vCPUs (Intel Xeon).", "r²SCAN+rVV10 relaxation, 2 runs (18 atoms): 7 s (75 k-points, 2 steps) and 16 s (18 k-points, 7 steps) on 16 vCPUs (Intel Xeon).", "r²SCAN+rVV10 single point with band energies, 2 runs (18 atoms, 18 k-points): 21 s (bands at 31 k-points) and 25 s (bands at 41 k-points) on 16 vCPUs (Intel Xeon).", "Together these used 21 vCPU-minutes."]}}